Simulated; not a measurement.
{"formula": "LiAgCaCl4", "space_group": "Imma", "property": "band gap", "method": {"name": "HSE06, without phonons or spin–orbit coupling, but for the values that name the coupling", "program": "dft"}, "values": {"band_gap_eV": 4.88, "gap_type": "direct", "valence_top_at": "Γ", "conduction_bottom_at": "Γ", "least_direct_gap_eV": 4.88, "band_gap_with_spin_orbit_eV": 4.83}, "structure": {"cell": {"a": 7.567, "b": 8.14, "c": 10.963}, "sites": [["Li", "4c", 0.25, 0.25, 0.25], ["Ag", "4e", 0, 0.25, 0.6597], ["Ca", "4a", 0, 0, 0], ["Cl", "8h", 0, 0.0344, 0.2461], ["Cl", "8i", 0.2413, 0.25, 0.0061]], "relaxed_in": "r²SCAN", "starting_structure": "a calculated one from the Alexandria database"}, "ground_state": {"method": "r²SCAN", "program": "dft", "energy_above_hull_meV_per_atom": 18, "band_gap_eV": 3.88, "magnetic_order": "none"}, "notes_on_the_results": {"notes": ["The gap with spin–orbit coupling is HSE06's, less the 0.05 eV that the coupling takes from the gap in r²SCAN on this structure."], "on_the_method": {"known_error": "In our tests on ten ionic halides to which it gave 4 to 6 eV, HSE06 was 1.1 to 2.6 eV narrower than the measured band gap."}}, "run_times": {"this_property": ["HSE06 single point with band energies (14 atoms, 16 k-points, bands at 3 k-points): 14 s on 16 vCPUs (Intel Xeon).", "r²SCAN+SOC single point with band energies (14 atoms, 3×3×3 k-mesh, with a search for the band edges over many further k-points): 18 s on 16 vCPUs (Intel Xeon).", "Together these used 8.5 vCPU-minutes.", "Of these, the runs added for a study of the band edges with spin–orbit coupling (methods run: r²SCAN+SOC) used 4.8 vCPU-minutes.", "A calculation may also rest on runs that weren't added for it."]}}